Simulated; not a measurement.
{"reaction": "ZrCl3(NEt2) → ZrHCl3 + EtN=CHMe", "what": "β-Hydride elimination from NEt2 in trichloro(diethylamido)zirconium, in the gas", "ligands": {"NEt2": "diethylamido"}, "about": "Each species is calculated as one uncharged molecule in vacuum, in its lowest form found, whatever its form in a real solid, liquid or vapour. Molecules are chosen to fill series, and some have never been made.", "series": ["β-Hydride elimination from NEt2 in MCl3(NEt2), in the gas", "β-Hydride elimination from X in ZrCl3X, in the gas", "β-Hydride elimination from NEt2 in Zr(NEt2)Z3, in the gas"], "method": {"program": "The DFT code, in Gaussian basis sets, with all electrons and scalar relativity (X2C).", "structures": "Shapes, conformers and spins were searched with the learned potential OrbMol-v2. The lowest few of each spin were then relaxed in PBE0-D3(BJ), which also gave the harmonic vibrations. That used x2c-TZVPPall on C and H, and the energies' basis on other atoms.", "energies": "Single points on those structures, each with a search for lower electronic states, in x2c-TZVPPall (quadruple zeta from K on) with added diffuse functions, and with no counterpoise correction. Open shells are unrestricted, and so is a singlet where that lowers it. Each species has the spin that is lowest in ωB97M-V, which is the main method. ωB97M(2) is a double hybrid.", "CCSD(T)": "On restricted Hartree–Fock orbitals, in x2c-TZVPPall, plus MP2's change on going to x2c-QZVPPall with added diffuse functions. Hf to Hg instead have cc-pwCVTZ-PP and cc-pwCVQZ-PP, with core potentials. The valence is correlated, with any shells just under it, and the rest is frozen. It isn't extrapolated to a complete basis.", "thermal_terms": "An ideal gas at 1 bar, of rigid rotors with PBE0-D3(BJ)'s unscaled harmonic vibrations. The entropy of modes under about 100 cm⁻¹ is damped by Grimme's formula. Only one conformer counts, so entropies and free energies of floppy molecules are rough. All the methods share these terms, and the spin–orbit shift.", "charges_and_bond_orders": "Intrinsic charges and spin populations come from the DFT code's own form of intrinsic atomic orbitals, and bond orders are Wiberg–Mayer indices in similar orbitals.", "spin_orbit_coupling": "Its shift is that of self-consistent two-component PBE0, in a triple-zeta basis with spin–orbit core potentials on heavy atoms. A light degenerate radical has its first-order lowering instead, and a free F, Cl or Br atom has its hydride's shift plus that lowering (an atom's from the DFT code's built-in PBE atom)."}, "check_against_measurements": "This kind of step is unchecked, as the check had no such case. On 16 measured enthalpies of reductive elimination (of H2, CH4, SiH4 or a halogen, mostly from groups 13 and 14), ωB97M-V is off by a mean of 11 kJ/mol (3.7%), and passes the marks that were set beforehand.", "check_of_the_search": "Of 139 random reactions that were searched again, with 2.5 times the effort and other random starts, 0 of 263 species and 2 of 32 saddles came out over 4 kJ/mol lower. The largest fall in a barrier was 41 kJ/mol (13%). The reaction enthalpies moved by a mean of 0.1 kJ/mol (0.04%). That leaves out 1 whose repeat hadn't ended.", "products_less_reactants": {"enthalpy_at_298_K_kJ_per_mol": {"ωB97M-V": 212.5, "PBE0-D3(BJ)": 225.4, "r²SCAN-D4": 219.8, "ωB97M(2)": 221.8, "CCSD(T)": 219.9}, "agreement": "The 5 values agree on its sign. They span 13 kJ/mol, or 6% of ωB97M-V's.", "its_parts_kJ_per_mol": {"ωB97M-V electronic energy": 233.1, "spin–orbit shift": 0.0, "PBE0-D3(BJ) zero-point energy": -20.7, "heating to 298 K": 0.1}, "PBE0-D3(BJ)_entropy_at_298_K_J_per_mol_K": 177, "ωB97M-V_Gibbs_energy_at_1_bar_kJ_per_mol": {"298 K": 160, "500 K": 121, "700 K": 81}, "D3(BJ)_dispersion's_part_of_PBE0's_value_kJ_per_mol": 22.1}, "barrier": {"path": "One step, in the reactant's spin, in which a hydrogen moves from the ligand's β carbon to the centre, through a four-membered ring. No other mechanism was searched, and one may be faster.", "search": "It's the lowest found in 24 tries with the learned potential OrbMol-v2, refined in PBE0-D3(BJ). Only the potential's own saddle, which lies close by, was followed downhill to both sides.", "check_against_measurements": "This reaction counts as unchecked, as the check had too few cases like it. A check on 9 measured activation energies (of β-hydride elimination from alkyls of B, Al and Ga, and of the decay of SiH4, Si2H6 and GeH4) missed its marks, as only 5 gave a saddle in PBE0. With ωB97M-V added for such saddles, 9 of the same cases give one, and ωB97M-V is off by a mean of 10 kJ/mol (6.3%), and most on Si2H6, whose saddle lies under its products. Its changes between like molecules are 83% off, and too few are clear for a verdict.", "notes": ["In enthalpy the saddle lies below the separate products, so parting those takes more than this barrier."], "from_the_separate_reactants_to_the_saddle_without_tunnelling": {"enthalpy_at_298_K_kJ_per_mol": {"ωB97M-V": 165.5, "PBE0-D3(BJ)": 169.4, "r²SCAN-D4": 161.4, "ωB97M(2)": 171.9, "CCSD(T)": 170.3}, "agreement": "The 5 values agree on its sign. They span 10 kJ/mol, or 6% of ωB97M-V's.", "its_parts_kJ_per_mol": {"ωB97M-V electronic energy": 181.2, "spin–orbit shift": 0.0, "PBE0-D3(BJ) zero-point energy": -14.3, "heating to 298 K": -1.5}, "PBE0-D3(BJ)_entropy_at_298_K_J_per_mol_K": -13, "ωB97M-V_Gibbs_energy_at_1_bar_kJ_per_mol": {"298 K": 169, "500 K": 170, "700 K": 170}, "D3(BJ)_dispersion's_part_of_PBE0's_value_kJ_per_mol": 0.1}, "saddle_in_PBE0-D3(BJ)": {"imaginary_wavenumber_cm⁻¹": 198, "breaking": [{"bond": "C–H", "length_Å": 1.91, "order": 0.19}, {"bond": "Zr–N", "length_Å": 2.292, "order": 0.44}], "forming": [{"bond": "Zr–H", "length_Å": 1.882, "order": 0.63}], "moving_hydrogen's_intrinsic_charge_e": -0.22, "centre's_intrinsic_charge_e": 1.23, "atoms_Å": "Zr 0.000 0.000 0.000; Cl -2.022 -0.847 -0.858; Cl 0.641 -1.791 1.395; Cl 1.907 0.193 -1.356; C -0.424 3.472 1.676; C 0.011 2.535 0.602; N -0.676 2.147 -0.433; C -2.081 2.526 -0.536; C -2.524 2.513 -1.983; H -0.386 4.493 1.283; H 0.253 3.410 2.526; H -1.439 3.274 2.012; H 1.090 2.372 0.534; H 0.027 0.930 1.636; H -2.226 3.523 -0.112; H -2.700 1.836 0.052; H -3.573 2.802 -2.057; H -2.411 1.519 -2.414; H -1.929 3.213 -2.570"}}, "rates": {"method": "Transition-state theory for this one path, with no tunnelling or recrossing. It's capped where the step or its reverse would outrun the collisions of hard spheres 5 Å across. It's the forward rate alone, in the high-pressure limit, so a small molecule at a reactor's pressure can be far slower, and a surface far faster. The rates aren't checked against measurements, and an error of 10 kJ/mol changes one 8-fold at 300 °C. The methods share their entropies, whose error can be tenfold too, and isn't in the spread.", "200 °C": {"log10_of_the_rate_per_s": {"ωB97M-V": -5.7, "PBE0-D3(BJ)": -6.2, "r²SCAN-D4": -5.3, "ωB97M(2)": -6.5, "CCSD(T)": -6.3}, "spread_across_methods_in_powers_of_ten": 1.2, "in_ωB97M-V": {"set_by": "the saddle", "ΔH_kJ_per_mol": 165, "log10_of_the_prefactor_of_exp(−ΔH/RT)_per_s": 12.5}}, "300 °C": {"log10_of_the_rate_per_s": {"ωB97M-V": -2.4, "PBE0-D3(BJ)": -2.8, "r²SCAN-D4": -2.0, "ωB97M(2)": -3.0, "CCSD(T)": -2.8}, "spread_across_methods_in_powers_of_ten": 1.0, "in_ωB97M-V": {"set_by": "the saddle", "ΔH_kJ_per_mol": 165, "log10_of_the_prefactor_of_exp(−ΔH/RT)_per_s": 12.6}}, "400 °C": {"log10_of_the_rate_per_s": {"ωB97M-V": 0.0, "PBE0-D3(BJ)": -0.3, "r²SCAN-D4": 0.3, "ωB97M(2)": -0.5, "CCSD(T)": -0.4}, "spread_across_methods_in_powers_of_ten": 0.8, "in_ωB97M-V": {"set_by": "the saddle", "ΔH_kJ_per_mol": 165, "log10_of_the_prefactor_of_exp(−ΔH/RT)_per_s": 12.8}}}, "species": [{"species": "ZrCl3(NEt2)", "name": "trichloro(diethylamido)zirconium", "formula": "C4H10Cl3NZr", "spin": "singlet", "starts_relaxed": {"by the learned potential": 32, "by DFT, until clearly higher": 3}, "in_PBE0-D3(BJ)": {"bonds_to_the_centre": [{"ligand": "Cl", "count": 2, "distances_Å": {"Zr–Cl": 2.357}, "bond_order": 0.94, "relaxed_force_constant_N_per_m": 217, "ligand's_intrinsic_charge_e": -0.4}, {"ligand": "Cl", "count": 1, "distances_Å": {"Zr–Cl": 2.343}, "bond_order": 1.01, "relaxed_force_constant_N_per_m": 227, "ligand's_intrinsic_charge_e": -0.36}, {"ligand": "NEt2", "count": 1, "distances_Å": {"Zr–N": 1.967}, "bond_order": 1.15, "relaxed_force_constant_N_per_m": 366, "ligand's_intrinsic_charge_e": -0.13}], "angles_degrees": {"Cl–Zr–Cl": [111, 112, 113], "Cl–Zr–N": [107]}, "centre's_charge_e": {"intrinsic": 1.29, "Bader": 2.36}, "dipole_moment_D": 4.12, "highest_filled_level_eV": -7.38, "orbital_gap_eV": 5.49, "zero_point_energy_kJ_per_mol": 373.8, "entropy_at_298_K_J_per_mol_K": 499, "strongest_harmonic_infrared_bands_[cm⁻¹,km/mol]": [[365, 52], [400, 100], [409, 113], [1225, 62], [3136, 74]], "atoms_Å": "Zr 0.000 0.000 0.000; Cl -2.082 -0.186 -1.089; Cl 1.690 0.575 -1.541; Cl -0.088 1.463 1.828; C -0.362 -3.348 2.459; C 0.670 -2.314 2.043; N 0.448 -1.777 0.714; C 0.540 -2.698 -0.411; C 1.920 -3.296 -0.613; H -1.369 -2.932 2.406; H -0.326 -4.237 1.827; H -0.176 -3.667 3.486; H 1.676 -2.745 2.103; H 0.652 -1.477 2.743; H 0.262 -2.151 -1.329; H -0.221 -3.481 -0.322; H 2.209 -3.922 0.233; H 2.665 -2.509 -0.732; H 1.932 -3.921 -1.507"}}, {"species": "ZrHCl3", "name": "trichlorohydridozirconium", "formula": "HCl3Zr", "spin": "singlet", "starts_relaxed": {"by the learned potential": 16, "by DFT, until clearly higher": 3}, "in_PBE0-D3(BJ)": {"bonds_to_the_centre": [{"ligand": "H", "count": 1, "distances_Å": {"Zr–H": 1.824}, "bond_order": 0.87, "relaxed_force_constant_N_per_m": 175, "ligand's_intrinsic_charge_e": -0.27}, {"ligand": "Cl", "count": 3, "distances_Å": {"Zr–Cl": 2.316}, "bond_order": 1.07, "relaxed_force_constant_N_per_m": 245, "ligand's_intrinsic_charge_e": -0.32}], "angles_degrees": {"Cl–Zr–Cl": [113, 114], "Cl–Zr–H": [105]}, "centre's_charge_e": {"intrinsic": 1.24, "Bader": 2.3}, "dipole_moment_D": 0.15, "highest_filled_level_eV": -9.16, "orbital_gap_eV": 6.48, "zero_point_energy_kJ_per_mol": 25.2, "entropy_at_298_K_J_per_mol_K": 346, "strongest_harmonic_infrared_bands_[cm⁻¹,km/mol]": [[384, 12], [397, 59], [504, 295], [1745, 245]], "atoms_Å": "Zr 0.000 0.000 0.000; H 0.435 -1.769 0.099; Cl 0.145 0.534 -2.249; Cl 1.575 1.089 1.302; Cl -2.151 0.147 0.848"}}, {"species": "EtN=CHMe", "name": "N-ethylethanimine", "formula": "C4H9N", "smiles": "CC=NCC", "spin": "singlet"}], "run_times": ["search over shapes, conformers and spins, with the learned potential OrbMol-v2, 3 runs (5 to 19 atoms): 21 to 160 s each on 4 vCPUs (AMD EPYC).", "PBE0-D3(BJ) relaxations and vibrations, in the DFT code (19 atoms): 603 s on 8 vCPUs (AMD EPYC).", "single points in four functionals, with PBE0's charges and bond orders, in the DFT code, 2 runs (19 atoms): 193 to 215 s each on 8 vCPUs (AMD EPYC).", "PBE0-D3(BJ) relaxations and vibrations, in the DFT code, 2 runs (5 to 14 atoms): 23 to 275 s each on 4 vCPUs (AMD EPYC).", "single points in four functionals, with PBE0's charges and bond orders, in the DFT code, 2 runs (5 to 14 atoms): 47 to 81 s each on 4 vCPUs (AMD EPYC).", "PBE0 single points without and with spin–orbit coupling, in the DFT code, 2 runs (19 atoms): 26 to 28 s each on 8 vCPUs (AMD EPYC).", "CCSD(T) in a triple-zeta basis, and MP2 in a quadruple-zeta one, in the DFT code, 2 runs (19 atoms): 550 to 749 s each on 32 vCPUs (AMD EPYC).", "PBE0 single points without and with spin–orbit coupling, in the DFT code, 2 runs (5 to 14 atoms): 5 to 7 s each on 4 vCPUs (AMD EPYC).", "CCSD(T) in a triple-zeta basis, and MP2 in a quadruple-zeta one, in the DFT code (5 atoms): 27 s on 8 vCPUs (AMD EPYC).", "CCSD(T) in a triple-zeta basis, and MP2 in a quadruple-zeta one, in the DFT code (14 atoms): 19 s on 16 vCPUs (AMD EPYC).", "search for the saddle point, with the learned potential OrbMol-v2 (19 atoms): 347 s on 4 vCPUs (AMD EPYC).", "PBE0-D3(BJ) saddle search and vibrations, in the DFT code (19 atoms): 384 s on 8 vCPUs (AMD EPYC)."]}